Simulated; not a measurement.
{"title": "A matched pair for the selective deposition of B-doped Si or SiGe: B₂H₆, with no inhibitor, on Cl-terminated SiGe and on SiO₂", "precursor": "B₂H₆ [diborane]", "series": ["Selective deposition: B₂H₆ [diborane], with no inhibitor, on two surfaces. The first is each member in turn, and the second is amorphous SiO₂ with 4.1 OH per nm²", "Selective deposition: each precursor, with no inhibitor, on two surfaces. The first is Si₀.₅Ge₀.₅(100)-(2×1), with one Cl on each dimer atom, and the second is amorphous SiO₂ with 4.1 OH per nm²"], "method": "Plane-wave PAW DFT, on periodic slabs. Learned potentials quenched any glass and proposed the poses and paths, and r²SCAN+rVV10 refined the lowest, so it gives the structures, bond lengths and charges. The other functionals' energies are single points on those structures, with hybrids only where the slab has a gap. A lower pose or path may exist, and only a few sorts of first reaction were searched.", "known_errors": "Such calculations failed our test of whether they predict a measured selectivity. A kinetic rule, which we fixed beforehand, turned their energies into a call of growth on one surface, on the other, or with no selectivity. It was right for 22 of 50 published cases (44%), where always saying “no selectivity” is right for 25. Of the 25 selective cases it got 6 and had 3 backwards, and it called 9 of the other 25 selective. Where all the functionals agreed it was right for 19 of 38. On 24 further cases it got 11, as does that same guess. This tests the slabs, the energies and that rule together, and says nothing of any one energy's accuracy. The simpler comparisons of rates that are given here weren't tested themselves, and neither they nor the methods' agreement should be read as a forecast of whether or where a film grows. Each surface is one small, ideal patch, which is taken to stay as it is. A rate is that of the most reactive site that was found, however scarce, so a face with few such sites can seem as reactive as one with many. Steps, grain boundaries, dirt, later reactions, the precursor's decomposition in the gas and the growth of nuclei are left out, so a ratio of first steps' rates isn't a film's selectivity. This method's transition states missed our check against measurements: r²SCAN+rVV10 put 18 of 19, mostly of small molecules on silicon and metals, lower against the gas than experiments do, and was off by 0.38 eV on average (76% of their mean size, or 3.7 decades in a rate at 250 °C), and rev-vdW-DF2 by 0.30 eV (59%). A second check judged r²SCAN+rVV10's mean errors by pass marks that we fixed beforehand. Its measurements are mostly of small molecules, and its desorptions mostly of weakly bound ones, near 200 K. The 55 free-energy barriers to desorption from metals were 22% off, mostly too high, which passes, but is no better than guessing one value for all (rev-vdW-DF2 was 30% off, mostly too low, and misses). Without Au and Ag r²SCAN+rVV10's error is 32%, which would miss. The 31 on bare oxides and graphite were 18% off, which passes (rev-vdW-DF2 was 29% off, and misses). The 20 prefactors of desorption were 1.5 decades off, mostly too high, which only just passes, but is no better than guessing one value for all. The 16 free-energy barriers to a first reaction on metals were 26% off, mostly too low, which misses (rev-vdW-DF2 was 26% off, mostly too low, and misses). The 14 free-energy barriers to a layer's decomposition on metals were 51% off, mostly too high, which misses, and is no better than guessing one value for all (rev-vdW-DF2 was 50% off, and misses). The worst was four times too high, in a perfect layer that left its fragments no free site, and 3 more layers gave no value. The 10 chances that a precursor reacts at a collision were 4.2 decades off, too high in 8, which misses, and is no better than guessing one value for all (rev-vdW-DF2 was 4.0 decades off, too high in 8, and misses). About half of those references are our estimates from the dose that saturates a face, whereas the calculation is for its best site. The 12 chances that H₂ or CH₄ reacts at a collision with a metal were 1.6 decades off, too high in 12, which passes (rev-vdW-DF2 was 1.0 decades off, too high in 10, and passes). The 43 full layers' densities were 27% off, which misses. On metals the outcome was right for 42 of 43 molecules that react on heating, and 18 of 27 that leave whole, which misses. Another 5 of its slowest cases hadn't ended. No rate was checked for a precursor of Mo, Ru or Hf, on a native oxide, or for any precursor on a layer. The SiO₂ slab isn't in its lowest form. The values here count from the slab as it was prepared, unless they say otherwise.", "definitions": "Energies are electronic ones, in eV, with no zero-point term. A binding energy, a top and a reaction energy count from the surface and the molecule apart, and are negative where they lie lower. A reaction's top is its highest saddle, or what stands in for one, and its products may lie higher still. Its barrier is that top above the whole molecule's bound state, as it's given. No barrier was searched between that state and the gas or a path's start, so the desorption barrier is taken as the binding's size. A reaction's values are those of the site where its path was followed, and its product may lie lower at another. A table of the fastest reaction's rates takes each method's own fastest at each temperature. A star marks what is bound to the surface, and ·H a molecule or ligand that has taken up a hydrogen.", "rates": {"about": "Rates are by transition-state theory, from each named method's energies on r²SCAN+rVV10's structures, with a value for each temperature. The spread is the range of the methods' logarithms. rev-vdW-DF2 and optB88-vdW are close kin, so their agreement shows little. Gases are ideal, with their translation, rigid rotation, symmetry number and spin. Calculated vibrations are r²SCAN+rVV10's harmonic ones, of the whole molecule and of the surface's light atoms that it engages. A small imaginary one counts as real, and any under 50 cm⁻¹ is raised to that. Estimated vibrations come from a rule of ours, which turns a gas's rigid motions into soft vibrations and is fitted to calculated ones, so their prefactors are only typical ones. On 919 calculated states, most of them outside that fit, it misses the free energy's thermal part by 12% on average (about 13-fold in a rate at 280 °C), and by far more with bulky ligands, so it's shifted to match a like calculated state where there is one. Every site is taken to cover 0.2 nm², to match the calculated one, to ignore its neighbours and to trap each molecule that strikes it while it's empty. Desorption follows from that by detailed balance. “At once” marks a constant over kT/h, about 10¹³ s⁻¹, where this theory fails and no spread is given. A reaction's rate is how fast an unreacted site is converted for good, if that were its only reaction. A product can fall back until its by-product leaves, or until a further step uses it up, which is assumed to take a second. Only the time that a site spends unreacted is counted, so a rate can exceed that step's. The rate includes the wait for a molecule, so it can't exceed the collisions, and methods that all reach that limit may still differ on the barrier. Tunnelling, other conformers and a weakly bound molecule's free gliding are left out, so the spread isn't the whole error. These are single steps on an ideal face, and not rates of growth.", "celsius": [400, 500, 600], "pressures_Pa": {"precursor": 10}}, "surfaces": {"Cl-terminated SiGe": {"is": "Si₀.₅Ge₀.₅(100)-(2×1), with one Cl on each dimer atom", "note": "The alloy is one random arrangement, with each layer half Ge and every dimer Si–Ge, whereas Ge gathers at a real face.", "slab's_band_edges_from_the_vacuum_eV": {"r²SCAN+rVV10": {"highest_filled": -6.31, "lowest_empty": -4.83}, "HSE06-D3(BJ)": {"highest_filled": -6.61, "lowest_empty": -4.71}}}, "SiO₂": {"is": "amorphous SiO₂ with 4.1 OH per nm²", "note": "This is one patch of 1.5 nm² of one glass, whose sites differ from each other and from other patches'. It has strained small rings, and hollows about 5 Å deep.", "slab's_band_edges_from_the_vacuum_eV": {"r²SCAN+rVV10": {"highest_filled": -8.15, "lowest_empty": -1.93}, "HSE06-D3(BJ)": {"highest_filled": -9.09, "lowest_empty": -1.75}}}}, "precursor_on_the_clean_surfaces": {"Cl-terminated SiGe": {"cell": "1.22 nm², 80 atoms before the gas, 2×2 k-points and 510 eV", "whole_molecule": {"held_by": "no bond or hydrogen bond, going by distances", "shortest_distances_Å": {"its B to the face's Cl": 3.41}, "binding_energy_eV": {"r²SCAN+rVV10": -0.19, "rev-vdW-DF2": -0.18, "optB88-vdW": -0.25, "HSE06-D3(BJ)": -0.21, "ωB97M-V": -0.21, "spread": "0.07 eV (37%)"}, "vibrations": "calculated", "desorption": {"log10_rate_constant_per_second": {"r²SCAN+rVV10": ["at once", "at once", "at once"], "rev-vdW-DF2": ["at once", "at once", "at once"], "optB88-vdW": [13.0, 13.1, 13.1], "HSE06-D3(BJ)": ["at once", "at once", "at once"], "ωB97M-V": ["at once", "at once", "at once"]}}}, "fastest_reaction_by_r²SCAN+rVV10_at_500_C": {"equation": "Cl* + B₂H₆ → H* + B₂H₅Cl", "sort": "a swap of its H for the face's Cl", "lengths_at_its_top_Å": {"Cl–Si, parting": 2.44, "B–H, parting": 1.39, "B–Cl, forming": 2.11, "H–Si, forming": 1.62}, "desorption_barrier_of_the_by_product_eV": {"r²SCAN+rVV10": 0.23, "rev-vdW-DF2": 0.22, "optB88-vdW": 0.32, "HSE06-D3(BJ)": 0.27, "ωB97M-V": 0.26, "spread": "0.10 eV (43%)"}, "vibrations": "calculated", "log10_prefactor_per_second_at_500_C": 11.1, "notes_on_the_results": {"doubts": ["A path with a saddle 0.19 eV lower was passed over, for its poorer product or its other stages."]}}, "other_reactions": [{"equation": "B₂H₆ → B₂H₅* + H*", "doubts": ["Some of these results are doubtful; see the notes after them."], "r²SCAN+rVV10": {"reaction_energy_eV": 0.64}, "notes_on_the_results": {"doubts": ["At 500 °C its product mostly falls back.", "Another proposed path, which might be lower, came to nothing in DFT."]}}]}, "SiO₂": {"cell": "1.45 nm², 101 atoms before the gas, 1×1 k-points and 540 eV", "whole_molecule": {"held_by": "no bond or hydrogen bond, going by distances", "shortest_distances_Å": {"its B to the face's H": 2.43}, "bader_charge_of_the_bound_molecule_e": 0.02, "binding_energy_eV": {"r²SCAN+rVV10": -0.38, "rev-vdW-DF2": -0.39, "optB88-vdW": -0.52, "HSE06-D3(BJ)": -0.44, "ωB97M-V": -0.41, "spread": "0.14 eV (37%)"}, "vibrations": "calculated", "desorption": {"log10_prefactor_per_second_at_500_C": 14.1, "log10_rate_constant_per_second": {"r²SCAN+rVV10": [12.5, 12.7, 12.8], "rev-vdW-DF2": [12.4, 12.7, 12.8], "optB88-vdW": [11.5, 11.8, 12.1], "HSE06-D3(BJ)": [12.0, 12.3, 12.5], "ωB97M-V": [12.2, 12.5, 12.7], "spread": [1.0, 0.9, 0.7]}}}, "fastest_reaction_by_r²SCAN+rVV10_at_500_C": {"equation": "O–H* + B₂H₆ → O–BH₂* + BH₃* + H₂, with further changes of bonds", "sort": "exchange of its H with the face's O–H", "lengths_at_its_top_Å": {"O–H, parting": 0.97, "B–H, parting": 1.71, "H–H, forming": 2.11, "B–O, forming": 1.73}, "the_same_with_the_product_settled_to_a_lower_form_which_the_rates_do_not_use_eV": {"r²SCAN+rVV10": -0.09, "rev-vdW-DF2": -0.18, "optB88-vdW": -0.37, "HSE06-D3(BJ)": -0.01, "ωB97M-V": -0.22, "spread": "0.36 eV"}, "desorption_barrier_of_the_by_product_eV": {"r²SCAN+rVV10": 0.18, "rev-vdW-DF2": 0.17, "optB88-vdW": 0.13, "HSE06-D3(BJ)": 0.24, "ωB97M-V": 0.07, "spread": "0.17 eV (94%)"}, "vibrations": "calculated", "log10_prefactor_per_second_at_500_C": 11.1, "notes_on_the_results": {"doubts": ["Bonds other than its own changed too, and the energies include that."]}}}}, "comparison": {"about": "These are calculated steps on ideal slabs, and no forecast of whether or where a film grows, even where the methods agree. A rule that we built on such steps called 22 of 50 published cases of selective deposition rightly (44%), where always saying “no selectivity” gets 25. What follows comes from the same states as the rates above. The precursor's uptake is how often an empty site gains it for at least a second. Where the bound molecule stays that long, every collision is assumed to count, less any that a calculated saddle before that state turns back. Otherwise it's the collisions times the chance of its likeliest reaction that leaves its central atom there. It has a range where a product can fall back or carry that atom off, or where the whole molecule, if it ignored its neighbours, would fill most sites but leaves within a second, as the further step that uses that state up takes a second or no time. Where r²SCAN+rVV10 has a by-product leave within that second, its calculated exit is the further step, and gives no range.", "log10_of_the_precursor's_uptake_on_Cl-terminated SiGe_over_that_on_SiO₂": {"r²SCAN+rVV10": ["-13.4 to -6.9", "-13.4 to -5.9", "-13.4 to -5.2"], "rev-vdW-DF2": ["-13.3 to -6.1", "-13.3 to -5.3", "-13.3 to -4.6"], "optB88-vdW": ["-13.4 to -6.7", "-13.4 to -5.8", "-13.4 to -5.1"], "HSE06-D3(BJ)": ["-12.8 to -6.7", "-12.8 to -5.8", "-12.9 to -5.1"], "ωB97M-V": ["-12.4 to -7.7", "-12.5 to -6.6", "-12.6 to -5.8"], "spread": [1.6, 1.3, 1.2]}, "at_500_C": "By r²SCAN+rVV10, on Cl-terminated SiGe the precursor is taken up by reacting (B₂H₆ → B₂H₅* + H*), at under 10^-10 s⁻¹, or at about 10^-9 s⁻¹ if the product of another path (Cl* + B₂H₆ → H* + B₂H₅Cl), which can fall back or desorb, is used up at once. On Cl-terminated SiGe that reaction may have an easier way than the one that is given, so the rate may be too low. On SiO₂ the precursor is taken up by reacting (O–H* + B₂H₆ → O–BH₂* + BH₃* + H₂, with further changes of bonds), at about 10^-3 s⁻¹. Its calculated uptake is at least tenfold faster on SiO₂ by all 5 methods."}, "run_times": {"about": "Measured hours of all the calculations that this pair draws on, most of which other records share. A card is a GPU.", "programs": ["dft", "dft", "PET-MAD-S 1.6.0", "simple-dftd3 1.7"], "r²SCAN+rVV10": {"core_hours": 122.96}, "rev-vdW-DF2": {"core_hours": 7.28}, "optB88-vdW": {"core_hours": 7.74}, "HSE06-D3(BJ)": {"core_hours": 34.85}, "ωB97M-V": {"core_hours": 162.22, "card_hours": 0.01}, "searches, and other runs": {"core_hours": 56.52, "card_hours": 0.13}}}